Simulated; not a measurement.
{"material": "amorphous SiO₂/largely crystalline HfO₂ with an oxide layer of Th, at 10.9×10¹⁴ cations/cm²", "family": "thinner and thicker dipole layers between amorphous silica and largely crystalline hafnia", "design": {"dopant": "Th", "codopant": null, "share": 50, "cations": 12}, "added_cations_1e14_per_cm2": {"Th": 10.88}, "method": "Learned potentials made this structure. NEP89 quenched the two films, and PET-MAD relaxed them, and then, with every mass set to 25 u, melted the middle of the stack at 5000 K, held it at 3200 K for 4.5 ps, cooled it to 1400 K in 9 ps and then to 100 K, and relaxed it. r²SCAN at 500 eV (PAW, Γ point, dipole correction) then relaxed it for up to 12 steps, towards 0.12 eV/Å. Atoms tagged 0 stayed where the potentials put them, and those tagged 2 moved as one body. The undoped stacks' and crystalline oxides' values were calculated beforehand in the DFT code, with the same PAW files. A threshold shift is the vacuum step of a blank, which is the same stack with a layer of HfO₂, less this stack's. The blank's layer has as many cations as this one. What HSE06 adds to the blank is taken from a blank with eight. No cell was tested for whether bonds still join the silica to the hafnia.", "check_against_measurements": "At this dose the method failed its check. With La, Al and Y, mean shifts from the blank were 0.37 V off, where predicting no shift gives 0.29, though the three came out in the measured order. From the stack with no layer, which wasn't the check's zero, they were 0.20 V off. The measured values were interpolated or scaled from other doses, and the other elements and quantities are unchecked at this one. No measured shift was compared for Th.", "limits": "There is no silicon channel, gate metal or fixed charge, and the layer was put at the interface by hand. The potentials have no explicit long-range electrostatics. PET-MAD's energies favour large dipoles more than r²SCAN's do, so it probably exaggerates differences between layers. The slab's free faces can set its gap. The melt's height is fixed by an assumed volume for each oxide, which the added thickness mostly repeats.", "note": "This is one small glass. Its step scatters from glass to glass by 0.6 to 1.2 V, depending on the layer, so only the mean of many is a prediction. A state's shares are as the DFT code divides it among the atoms, and another division would give other shares.", "zero_of_the_shifts": "The blank only adds HfO₂ to HfO₂, which should shift nothing, yet its vacuum step lies 0.41 ± 0.05 V from that of the stack with no layer, for an unknown cause. So the zero of these shifts is unsure by about that much, and those from the blank were mostly more negative than the measured ones.", "threshold_shift_of_all_cells_V": {"mean": -0.515, "standard_error": 0.069, "cells": 127, "mean_from_the_stack_with_no_layer": -0.105}, "r2SCAN": {"vacuum_step_hafnia_less_silica_eV": -0.719, "slab_gap_eV": 4.426, "highest_filled_state_shares": {"O": 0.95, "Si": 0.0, "Hf": 0.05, "Th": 0.0}, "lowest_empty_state_shares": {"O": 0.39, "Si": 0.0, "Hf": 0.6, "Th": 0.01}, "threshold_shift_V": -1.008, "largest_force_left_eV_per_angstrom": 0.176, "dopants": {"Th": {"effective_coordination_number": 6.28, "oxygen_bond_angstrom": 2.37, "share_of_its_oxygens_on_Si": 0.44, "share_of_its_oxygens_on_Hf": 0.39}}, "Si_O_Si_bridges": 39, "oxygens_on_one_Si": 19, "O_O_bonds": 0}, "structure_from_the_learned_potentials": {"cell_angstrom": [10.5, 10.5, 31.0], "elements": "O O O Si O Si Si Si Si O O O Si O O Si O O Si O Si O O Si O Si O Si O Si O O O O O Si O O Si O Si O O O O O O Si O O O O O O O Si O Si Si Si Si O Si O O O O O Si O O O O Hf O Hf Hf O O O O O O O O O Hf Hf O O O Hf O Hf O O O O Hf O Hf O O O Hf O Hf Hf O O O O Hf Hf Hf O Hf Hf O Hf O O O Hf Hf Hf O O O Hf O Hf O O O O O O O O Hf O O O Th O O O O O O Th O O Th O O O Th Th O O O Th O Th Th O O Th O O Th Th O Th O O O O", "tags": "101001111001011111000011000010001111110101010010000100011110101101010100221221221222211121211122222122112111212212211112111122121221112121111222111111111111111111111111111111111111", "positions_angstrom": [[2.236, 5.138, 10.447], [8.64, 5.703, 7.483], [2.456, 9.84, 9.143], [5.654, 4.928, 6.674], [6.681, 10.021, 8.783], [6.121, 1.015, 9.072], [9.192, 5.21, 11.171], [1.518, 6.417, 11.23], [1.4, 4.67, 9.122], [6.353, 4.644, 8.12], [8.553, 8.902, 7.365], [9.805, 3.915, 11.953], [1.719, 0.686, 8.464], [8.095, 3.129, 14.501], [6.279, 4.199, 12.712], [8.42, 0.824, 10.727], [4.902, 1.031, 10.117], [9.778, 1.564, 11.101], [2.967, 1.622, 5.895], [2.766, 3.223, 5.584], [8.082, 9.222, 8.862], [2.188, 3.916, 7.953], [7.405, 7.936, 9.701], [0.26, 2.802, 11.056], [8.873, 7.211, 5.336], [7.969, 4.474, 8.33], [9.904, 9.843, 5.324], [2.728, 4.519, 6.538], [6.156, 6.488, 13.783], [0.227, 0.651, 5.865], [0.451, 7.987, 6.706], [4.494, 1.259, 5.402], [8.232, 5.943, 12.279], [9.034, 10.056, 9.848], [8.331, 4.748, 9.88], [3.036, 8.316, 9.295], [1.574, 1.534, 9.831], [2.076, 10.226, 12.996], [8.563, 2.838, 5.942], [7.297, 0.328, 14.991], [8.208, 5.837, 5.912], [1.947, 10.149, 15.749], [2.876, 1.287, 7.489], [0.746, 8.335, 14.353], [8.455, 3.114, 7.556], [5.592, 3.574, 5.808], [1.738, 6.161, 12.796], [9.53, 8.482, 6.152], [0.432, 0.506, 7.481], [6.58, 5.996, 5.865], [1.726, 0.815, 5.203], [2.165, 7.742, 10.565], [4.114, 5.325, 6.799], [0.811, 6.047, 8.492], [7.326, 1.817, 5.527], [2.014, 9.315, 14.299], [1.458, 2.651, 12.145], [8.761, 10.058, 14.841], [5.964, 7.884, 10.548], [1.43, 6.865, 7.24], [5.868, 7.377, 17.706], [1.761, 5.754, 6.089], [6.569, 5.74, 12.416], [0.255, 3.695, 9.675], [8.563, 4.352, 5.257], [5.885, 6.321, 11.068], [5.712, 1.647, 7.641], [4.61, 8.187, 9.634], [5.797, 2.002, 6.07], [5.487, 7.334, 16.104], [2.737, 7.598, 7.87], [9.898, 2.016, 5.561], [8.306, 3.132, 23.984], [9.78, 10.132, 25.368], [5.286, 10.048, 16.372], [9.781, 3.132, 25.368], [1.942, 8.381, 24.265], [8.95, 0.892, 18.695], [0.575, 4.88, 25.736], [3.055, 6.631, 23.98], [1.741, 4.704, 22.082], [5.776, 6.633, 23.787], [8.634, 1.383, 25.797], [3.383, 4.882, 25.795], [8.304, 6.635, 23.984], [2.465, 5.366, 18.325], [5.834, 3.151, 21.676], [2.684, 8.38, 20.136], [0.575, 8.382, 25.739], [9.593, 3.22, 20.393], [5.775, 10.132, 23.787], [5.576, 10.349, 21.614], [3.892, 6.974, 20.993], [0.443, 6.706, 18.449], [0.529, 3.131, 23.78], [5.824, 1.381, 25.744], [3.058, 3.132, 23.98], [8.635, 8.384, 25.797], [4.529, 3.13, 25.37], [3.202, 5.144, 15.562], [7.193, 1.383, 24.272], [3.382, 1.382, 25.794], [4.696, 4.632, 20.916], [4.522, 1.67, 21.272], [7.194, 4.883, 24.27], [0.832, 6.455, 16.413], [5.744, 6.452, 21.645], [0.538, 10.235, 21.707], [0.526, 10.13, 23.781], [8.509, 5.804, 15.695], [0.527, 6.632, 23.782], [8.636, 4.884, 25.796], [7.861, 8.488, 19.996], [7.191, 8.383, 24.274], [1.944, 4.88, 24.265], [1.842, 1.344, 22.099], [2.769, 5.16, 20.398], [3.191, 1.319, 19.688], [6.919, 4.847, 22.193], [4.526, 10.131, 25.371], [1.51, 10.475, 19.814], [9.328, 7.636, 18.961], [1.401, 6.704, 20.208], [9.929, 2.55, 14.47], [1.943, 1.382, 24.264], [9.78, 6.632, 25.368], [6.54, 8.462, 21.874], [5.824, 4.881, 25.741], [5.295, 2.781, 15.258], [4.527, 6.63, 25.371], [5.779, 3.131, 23.786], [8.47, 1.379, 20.617], [2.163, 1.694, 17.774], [6.853, 10.432, 20.019], [3.382, 8.382, 25.793], [4.045, 9.878, 20.386], [0.575, 1.383, 25.736], [0.462, 4.354, 14.603], [1.835, 8.713, 21.96], [9.846, 1.404, 22.045], [0.694, 2.992, 21.639], [3.054, 10.132, 23.981], [8.303, 10.133, 23.984], [5.823, 8.382, 25.746], [0.406, 0.201, 17.556], [2.285, 2.588, 15.031], [6.852, 8.602, 18.179], [4.088, 2.666, 12.488], [1.736, 8.381, 18.199], [6.5, 5.862, 17.82], [3.399, 8.421, 14.504], [1.403, 3.938, 16.84], [10.168, 4.84, 18.234], [7.437, 1.737, 9.764], [2.754, 4.147, 13.51], [9.253, 9.692, 20.904], [7.14, 6.595, 20.237], [7.593, 0.57, 12.067], [3.082, 7.217, 16.48], [3.796, 1.167, 15.956], [4.716, 0.378, 13.751], [9.195, 9.866, 16.418], [4.392, 7.558, 18.385], [6.311, 1.991, 13.277], [10.385, 6.32, 10.998], [6.847, 0.612, 17.573], [8.065, 4.553, 19.021], [5.85, 8.768, 11.897], [6.976, 1.343, 22.177], [5.843, 8.856, 14.171], [8.38, 8.599, 14.224], [7.312, 3.268, 17.356], [6.631, 4.725, 15.663], [3.161, 0.917, 11.517], [10.291, 2.242, 16.384], [9.961, 6.604, 14.362], [9.808, 0.572, 14.133], [7.012, 2.81, 20.088], [2.205, 3.118, 20.098], [4.711, 1.354, 18.306]]}, "structure_after_r2SCAN": {"cell_angstrom": [10.5, 10.5, 31.0], "elements": "O O O Si O Si Si Si Si O O O Si O O Si O O Si O Si O O Si O Si O Si O Si O O O O O Si O O Si O Si O O O O O O Si O O O O O O O Si O Si Si Si Si O Si O O O O O Si O O O O Hf O Hf Hf O O O O O O O O O Hf Hf O O O Hf O Hf O O O O Hf O Hf O O O Hf O Hf Hf O O O O Hf Hf Hf O Hf Hf O Hf O O O Hf Hf Hf O O O Hf O Hf O O O O O O O O Hf O O O Th O O O O O O Th O O Th O O O Th Th O O O Th O Th Th O O Th O O Th Th O Th O O O O", "tags": "101001111001011111000011000010001111110101010010000100011110101101010100221221221222211121211122222122112111212212211112111122121221112121111222111111111111111111111111111111111111", "positions_angstrom": [[2.26, 5.16, 10.444], [8.64, 5.703, 7.483], [2.471, 9.877, 9.131], [5.654, 4.928, 6.674], [6.681, 10.021, 8.783], [6.169, 1.029, 9.054], [9.278, 5.067, 11.151], [1.523, 6.467, 11.183], [1.417, 4.686, 9.117], [6.353, 4.644, 8.12], [8.553, 8.902, 7.365], [9.963, 3.806, 11.91], [1.719, 0.686, 8.464], [8.285, 3.281, 14.111], [5.96, 4.544, 13.029], [8.474, 0.798, 10.679], [4.947, 1.056, 10.067], [9.818, 1.543, 11.058], [2.967, 1.622, 5.895], [2.766, 3.223, 5.584], [8.082, 9.222, 8.862], [2.188, 3.916, 7.953], [7.404, 7.934, 9.677], [0.474, 2.618, 10.889], [8.873, 7.211, 5.336], [7.969, 4.474, 8.33], [9.904, 9.843, 5.324], [2.728, 4.519, 6.538], [6.529, 6.862, 13.681], [0.227, 0.651, 5.865], [0.451, 7.987, 6.706], [4.494, 1.259, 5.402], [8.254, 5.725, 12.232], [9.081, 10.037, 9.801], [8.365, 4.658, 9.875], [3.036, 8.348, 9.262], [1.532, 1.574, 9.818], [2.096, 10.046, 12.725], [8.563, 2.838, 5.942], [7.518, 0.546, 14.64], [8.208, 5.837, 5.912], [2.053, 10.524, 15.434], [2.876, 1.287, 7.489], [1.116, 8.324, 14.602], [8.455, 3.114, 7.556], [5.592, 3.574, 5.808], [1.853, 6.35, 12.735], [9.53, 8.482, 6.152], [0.432, 0.506, 7.481], [6.58, 5.996, 5.865], [1.726, 0.815, 5.203], [2.113, 7.776, 10.472], [4.114, 5.325, 6.799], [0.811, 6.047, 8.492], [7.326, 1.817, 5.527], [2.177, 9.452, 14.187], [1.561, 2.588, 12.124], [8.98, 10.276, 14.595], [5.95, 7.934, 10.499], [1.43, 6.865, 7.24], [5.974, 7.579, 17.546], [1.761, 5.754, 6.089], [6.619, 5.89, 12.42], [0.284, 3.698, 9.645], [8.563, 4.352, 5.257], [5.89, 6.377, 11.065], [5.712, 1.647, 7.641], [4.605, 8.187, 9.567], [5.797, 2.002, 6.07], [5.658, 7.536, 15.937], [2.737, 7.598, 7.87], [9.898, 2.016, 5.561], [8.636, 3.348, 23.637], [10.11, 10.346, 25.022], [5.645, 10.346, 16.178], [10.112, 3.347, 25.022], [2.273, 8.596, 23.918], [9.288, 1.305, 18.378], [0.906, 5.095, 25.389], [3.386, 6.846, 23.634], [2.087, 4.921, 21.762], [6.107, 6.848, 23.44], [8.965, 1.598, 25.45], [3.714, 5.097, 25.448], [8.634, 6.85, 23.638], [2.756, 5.528, 17.993], [6.136, 3.358, 21.332], [3.013, 8.589, 19.747], [0.905, 8.597, 25.392], [9.791, 3.532, 20.249], [6.106, 10.347, 23.441], [5.907, 10.573, 21.248], [4.212, 7.182, 20.675], [0.704, 6.865, 18.211], [0.86, 3.346, 23.434], [6.154, 1.596, 25.397], [3.388, 3.347, 23.633], [8.966, 8.599, 25.45], [4.86, 3.346, 25.024], [3.83, 5.404, 15.146], [7.523, 1.598, 23.926], [3.713, 1.598, 25.447], [5.012, 4.846, 20.588], [4.822, 1.885, 20.986], [7.525, 5.098, 23.924], [1.025, 6.386, 16.204], [6.047, 6.659, 21.333], [0.878, 10.416, 21.354], [0.857, 10.346, 23.435], [8.615, 5.922, 15.594], [0.858, 6.847, 23.435], [8.966, 5.099, 25.449], [8.135, 8.705, 19.672], [7.521, 8.598, 23.927], [2.275, 5.095, 23.918], [2.174, 1.554, 21.724], [3.095, 5.376, 20.062], [3.439, 1.531, 19.455], [7.239, 5.042, 21.851], [4.857, 10.346, 25.025], [1.846, 10.588, 19.497], [9.565, 7.771, 18.625], [1.725, 6.912, 19.916], [10.137, 2.748, 14.009], [2.274, 1.597, 23.918], [10.11, 6.847, 25.021], [6.859, 8.682, 21.545], [6.155, 5.096, 25.394], [5.752, 2.712, 15.272], [4.858, 6.845, 25.024], [6.109, 3.346, 23.44], [8.786, 1.604, 20.313], [2.313, 1.843, 17.542], [7.185, 10.678, 19.693], [3.712, 8.597, 25.446], [4.351, 10.091, 20.089], [0.905, 1.598, 25.389], [0.703, 4.484, 14.384], [2.174, 8.907, 21.647], [10.204, 1.588, 21.701], [0.987, 3.232, 21.316], [3.385, 10.347, 23.634], [8.634, 10.348, 23.638], [6.153, 8.597, 25.399], [0.591, 0.332, 17.298], [2.754, 2.922, 14.917], [7.039, 8.69, 18.001], [4.261, 2.797, 12.236], [1.905, 8.546, 17.822], [6.449, 6.001, 17.71], [3.67, 8.764, 14.435], [1.482, 3.989, 16.648], [10.436, 4.981, 18.121], [7.499, 1.741, 9.722], [3.066, 4.355, 13.278], [9.609, 9.928, 20.47], [7.497, 6.794, 19.986], [7.613, 0.524, 11.985], [3.235, 7.281, 16.173], [4.001, 1.286, 15.822], [4.838, 0.597, 13.521], [9.259, 10.194, 16.216], [4.471, 7.877, 18.147], [6.48, 2.183, 13.116], [10.396, 6.27, 11.01], [7.158, 1.246, 17.18], [8.311, 4.842, 18.822], [5.798, 8.885, 11.777], [7.302, 1.579, 21.852], [6.082, 9.099, 14.055], [8.702, 8.766, 14.06], [7.575, 3.555, 17.103], [6.617, 4.995, 15.517], [3.329, 0.923, 11.556], [10.535, 2.391, 15.99], [10.114, 6.707, 14.301], [10.048, 0.727, 13.859], [7.28, 3.006, 19.724], [2.441, 3.349, 19.768], [4.912, 1.675, 18.068]]}, "run_times": ["melt and quench of 2 cells with the learned potential PET-MAD, 64 runs (180 atoms): 2,198 to 5,347 s each on 4 vCPUs (AMD EPYC, Intel Xeon).", "r²SCAN relaxation, 127 runs (180 atoms): 214 to 1,680 s each on 16 vCPUs (AMD EPYC, Intel Xeon).", "HSE06 single point, 4 runs (180 atoms): 546 to 1,137 s each on 16 vCPUs (AMD EPYC, Intel Xeon)."]}